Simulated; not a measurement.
{"title": "Ta dissolved in W₂C", "series": ["Guests in W₂C, between the sites", "Guests in W₂C, on the W site", "Ta in conducting carbides, between the sites", "Ta in conducting carbides, on a metal's site"], "method": "Plane-wave PAW DFT in our DFT code, in a neutral periodic cell of the ideal crystal, of fixed size, at 0 K, with no zero-point energy or spin–orbit coupling. The learned potential PET-OMat-S 1.0 proposed starting structures, and gives none of the values. r²SCAN relaxed them with quicker settings: a 2×2×2 k-mesh, a smearing of 0.2 eV, coarser grids, larger cores for a host's late metals, and plane waves that fade out around 390 eV. r²SCAN's energies are single points at those structures, on a 6×6×6 mesh (interpolated from a coarser one) with that cutoff at 390 eV and a search for lower electronic and magnetic states, and are extrapolated from a smearing of 0.1 eV to none. PBEsol, RPBE and optB86b-vdW gave single points on the coarse mesh, with spin only where r²SCAN has moments and with those structures stretched to each one's own lattice, and take r²SCAN's correction for the mesh. Tantalum has 13 valence electrons.", "definitions": "A solution energy is that of putting one guest atom in the crystal, and is positive where that costs energy. The guest comes from body-centred cubic Ta. A removed host atom goes to a reservoir at either of two limits. Each is where the host meets that pure element (body-centred cubic W; diamond) or, if that comes first, where the other element's vacancies cost nothing. Each method has its own limits, which are named as in r²SCAN. These are outer bounds, which ignore antisites, the host's other compounds and any that the guest would form. A relaxation volume is by how much the defect would swell the crystal at a fixed shape (which the bulk modulus also assumes), from the cell's pressure. The strain energy is roughly what that swelling would take off the solution energy, and hasn't been taken off. A route's highest saddle includes the making of any vacancy, and so is its activation energy in equilibrium, along its easiest direction. Routes and sites that aren't listed aren't compared, and may be lower.", "known_errors": "These solution energies haven't been checked against measurements. Interstitials' barriers in compounds haven't been checked against measurements. In compounds, activation energies were on average 51% off the measured ones, and 9 of 10 were too high. That misses our mark for the values. In tests, a final mesh 1.6 times as dense moved 9 solution energies by 0.03 eV on average (0.9% of their size, and 0.06 eV at most). Cells of twice the size moved 15 solution energies by 0.05 eV on average (1.4% of their size, and 0.19 eV at most). VASP in our DFT code's place moved 9 solution energies by 0.01 eV on average (0.3% of their size, and 0.03 eV at most).", "host": {"name": "W₂C", "structure": "ε-Fe₂N type, a hexagonal metal with half its octahedral holes filled", "space_group": "P-31m (162)", "r²SCAN lattice constants, Å": [5.226, 5.226, 4.745], "r²SCAN bulk modulus, GPa": 352, "supercell": "108 sites, at least 11.48 Å from their images", "formation energy, eV per atom": {"r²SCAN": -0.03, "PBEsol": -0.08, "RPBE": -0.05, "optB86b-vdW": -0.07}, "r²SCAN mean Bader charges, e": {"W": 0.89, "C": -1.78}, "r²SCAN chemical potentials, in eV from the pure elements'": {"W-rich": {"W": 0.0, "C": -0.08}, "C-rich": {"W": -0.04, "C": 0.0}}}, "sites": {"on the W site": {"solution energy, eV": {"against pure W": {"r²SCAN": -1.18, "PBEsol": -1.03, "RPBE": -1.04, "optB86b-vdW": -1.04}, "W-rich": {"r²SCAN": -1.18, "PBEsol": -1.05, "RPBE": -1.07, "optB86b-vdW": -1.06}, "C-rich": {"r²SCAN": -1.22, "PBEsol": -1.15, "RPBE": -1.12, "optB86b-vdW": -1.14}}, "agreement": "r²SCAN, PBEsol, RPBE and optB86b-vdW put its value against pure W from -1.18 to -1.03 eV, a spread of 13% of r²SCAN's value.", "in r²SCAN": {"guest's nearest atoms' distances, Å": {"C": [2.14, 2.14, 2.14]}, "guest's Bader charge, e": 1.41, "guest's Bader volume, Å³": 12.7, "guest's moment, μB": 0.0, "relaxation volume, Å³": 1.7, "those distances in the perfect crystal, Å": {"C": [2.1, 2.12, 2.12]}, "guest's distance from the site, Å": 0.03, "largest move of a host atom, Å": 0.04, "strain energy of the fixed cell, eV": 0.0, "atoms around the guest (x y z from it, Å)": "C -0.90 -1.55 1.17; C -0.89 1.51 -1.24; C 1.75 -0.01 -1.24; W 0.87 1.50 2.33; W -1.76 -0.03 2.33; W 0.85 -1.54 2.33; W 0.86 1.50 -2.43; W 0.87 -1.52 -2.43; W -1.75 -0.01 -2.43; W 2.61 1.50 -0.02; W -0.01 3.01 -0.02; W -2.64 1.51 -0.04; W 2.62 -1.53 -0.04; W 0.00 -3.05 -0.01; W -2.64 -1.53 -0.01"}}, "added, as an interstitial": {"solution energy, eV": {"r²SCAN": 5.27, "PBEsol": 5.37, "RPBE": 5.32, "optB86b-vdW": 5.14}, "agreement": "r²SCAN, PBEsol, RPBE and optB86b-vdW put it from 5.14 to 5.37 eV, a spread of 4% of r²SCAN's value.", "in r²SCAN": {"form": "The guest is on a site of W, 0.05 Å from its centre. Empty or shared site: W (4.3 Å from the guest). An atom of W (2.8 Å from the guest) lies off the sites, 2.17 Å from an atom of C. An atom of W (5.1 Å from the guest) lies off the sites, 2.26 Å from an atom of C.", "guest's nearest atoms' distances, Å": {"C": [2.15, 2.15, 2.16], "W": [2.77]}, "guest's Bader charge, e": 1.44, "guest's Bader volume, Å³": 12.5, "guest's moment, μB": 0.0, "relaxation volume, Å³": 18.7, "atoms around the guest (x y z from it, Å)": "C -1.75 0.02 1.24; C 0.90 -1.51 1.24; C 0.95 1.64 -1.02; W 1.24 2.14 1.25; W -0.86 -1.48 -2.31; W -0.79 1.54 -2.36; W 1.73 0.09 -2.36; W -0.88 -1.53 2.41; W -2.62 -1.49 0.06; W 0.02 -3.01 0.06; W -2.70 1.53 0.06; W 2.67 -1.57 0.06; W -1.05 1.51 2.51; W 1.83 -0.16 2.51; W -0.40 3.22 -0.24; W 2.99 1.26 -0.24", "strain energy of the fixed cell, eV": 0.29}}}, "compared": {"W-rich": {"lowest of these sites": {"r²SCAN": "W site", "PBEsol": "W site", "RPBE": "W site", "optB86b-vdW": "W site"}, "each route's highest saddle over the guest on its lowest site, eV": {"as an interstitial": {"r²SCAN": 8.3, "PBEsol": 8.3, "RPBE": 8.18, "optB86b-vdW": 8.0}, "by W vacancies": {"r²SCAN": 4.44, "PBEsol": 4.96, "RPBE": 4.39, "optB86b-vdW": 4.67}}, "lowest of these routes": {"r²SCAN": "by W vacancies", "PBEsol": "by W vacancies", "RPBE": "by W vacancies", "optB86b-vdW": "by W vacancies"}}, "C-rich": {"lowest of these sites": {"r²SCAN": "W site", "PBEsol": "W site", "RPBE": "W site", "optB86b-vdW": "W site"}, "each route's highest saddle over the guest on its lowest site, eV": {"as an interstitial": {"r²SCAN": 8.34, "PBEsol": 8.4, "RPBE": 8.24, "optB86b-vdW": 8.08}, "by W vacancies": {"r²SCAN": 4.4, "PBEsol": 4.85, "RPBE": 4.34, "optB86b-vdW": 4.6}}, "lowest of these routes": {"r²SCAN": "by W vacancies", "PBEsol": "by W vacancies", "RPBE": "by W vacancies", "optB86b-vdW": "by W vacancies"}}}, "run_times": ["r²SCAN relaxation of the perfect supercell, in our DFT code (108 atoms): 67 s on 16 vCPUs (AMD EPYC).", "r²SCAN single points at the full cutoff, on the fine mesh with a search for lower electronic states, and on the coarse mesh, in our DFT code, 7 runs (108 to 109 atoms): 260 to 777 s each on 32 vCPUs (AMD EPYC, Intel Xeon).", "single points in PBEsol, RPBE, optB86b-vdW, in our DFT code, 3 runs (108 to 109 atoms): 149 to 564 s each on 8 vCPUs (AMD EPYC, Intel Xeon).", "relaxations of a reference crystal or molecule in each functional, in our DFT code, 8 runs (1 to 9 atoms): 4 to 70 s each on 8 vCPUs (AMD EPYC).", "a search for single sites' forms with the learned potential PET-OMat-S 1.0, which only proposes structures (108 atoms): 59 s on 4 vCPUs (Intel Xeon).", "r²SCAN relaxations of one site, in our DFT code (108 atoms): 563 s on 8 vCPUs (Intel Xeon).", "a search for forms and paths with the learned potential PET-OMat-S 1.0, which only proposes structures, 2 runs (109 atoms): 1,070 to 1,205 s each on 8 vCPUs (AMD EPYC).", "a stretch of the search for the lowest path, which is many r²SCAN relaxations and elastic bands, in our DFT code, 5 runs (109 atoms): 1,694 to 3,807 s each on 16 vCPUs (AMD EPYC, Intel Xeon)."]}